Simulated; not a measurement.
{"formula": "Zr2N", "space_group": "I4_1/amd", "property": "electron–phonon coupling and superconductivity", "method": {"name": "Harmonic phonons and their coupling to the electrons by linear response in r²SCAN, without spin–orbit coupling, and then the isotropic Eliashberg equations, with an assumed μ* of 0.13, the conventional value (arXiv:cond-mat/9604124), which we take at the phonons' root mean square energy", "program": "dft", "known_error": "In our tests on 39 superconductors it gave 0.3 to 5.5 times the measured transition temperature, and typically 1.3 times, on 20 its λ was typically 1.5 times the value inferred from experiment, and a few metals that hardly superconduct, or don't, got transitions of up to 12 K."}, "notes": ["The mesh of phonons stands for a supercell 13 Å wide. The electrons' smearing of 0.4 eV, with which the phonons were calculated, can hide a weak charge-density wave. For the sums over the Fermi surface, the phonons and their coupling were interpolated onto a much denser mesh.", "Our own script gets the gap at 0 K, which is Δ and not 2Δ, from the isotropic transition by Mitrović's fit, the coherence length from that gap, and the penetration depth from λ and the plasma energy, as means over directions for a crystal without defects."], "caution": "Some of these results are doubtful; see the notes after them.", "structure": {"origin_choice": 2, "cell": {"a": 4.522, "c": 9.634}, "sites": [["Zr", "8e", 0, 0.25, 0.1075], ["N", "4a", 0, 0.75, 0.125]], "relaxed_in": "r²SCAN", "starting_structure": "a calculated one from the Alexandria database"}, "values": {"electron_phonon_coupling_lambda": 0.48, "lambda_by_the_element_that_moves": {"Zr": 0.39, "N": 0.09}, "three_lowest_branches_share_of_lambda_percent": 35, "most_strongly_coupled_share_of_the_zone_that_gives_half_of_lambda_percent": 37, "superconducting_temperature_K": 1.2, "superconducting_temperature_at_other_mu_star_K": {"0.10": 2.2, "0.16": 0.59}, "superconducting_temperature_anisotropic_K": 1.4, "superconducting_temperature_by_mcmillans_formula_K": 1.5, "superconducting_temperature_by_allen_and_dynes_formula_K": 1.5, "superconducting_gap_meV": 0.18, "gap_spread_percent": 48, "london_penetration_depth_nm": 74, "coherence_length_nm": 300, "sommerfeld_coefficient_with_phonon_enhancement_mJ_per_K2_per_mol_of_formula_units": 4.8, "states_of_both_spins_at_fermi_level_per_eV_per_atom": 0.45, "plasma_energy_eV": 3.3, "root_mean_square_fermi_speed_1e6_m_per_s": 0.38, "coupling_weighted_logarithmic_mean_phonon_energy_meV": 22, "coupling_weighted_root_mean_square_phonon_energy_meV": 32, "lambda_times_mean_square_phonon_energy_meV2": 490, "phonon_energy_below_which_half_of_lambda_lies_meV": 20, "highest_phonon_energy_meV": 66}, "ground_state": {"method": "r²SCAN", "program": "dft", "energy_above_hull_meV_per_atom": 5, "magnetic_order": "none"}, "notes_on_the_results": {"notes": ["The density of states is averaged over much less than 0.1 eV, and a mean over that range differs from it.", "The anisotropic transition temperature is from equations that let the gap vary over the Fermi surface, and follow the density of states away from the Fermi level. At a quarter of that temperature, the middle 90% of the states at the Fermi level have gaps of 0.16 to 0.27 meV, a spread of 48% of their mean.", "With an eighth of the points on the mesh for the Fermi surface, λ comes out within 1%, and the transition within 0.1 K. The density of states on the mesh for the Fermi surface is 3% above the converged one, so λ is probably about as much too high. The figure that is given for the states at the Fermi level is the converged one, and not the mesh's. The phonons' own mesh wasn't refined. At q = (0.5, 0, 0.5) in the reciprocal axes of the cell that is given, where a distortion would double the primitive cell, the phonons are merely interpolated, so an instability there could be missed.", "The remaining notes are on the crystal's structure and ground state.", "The crystal lies 5 meV per atom above another structure of this formula, one from the Materials Project in space group P4_2/mnm."]}, "run_times": {"this_property": ["r²SCAN single point, 2 runs (6 atoms): 8 s (5×5×5 k-mesh) and 17 s (864 k-points) on 4 vCPUs (Intel Xeon).", "r²SCAN relaxation (6 atoms, 400 k-points, 4 steps): 15 s on 4 vCPUs (Intel Xeon).", "r²SCAN DFPT electron–phonon coupling with its ground state, Boltzmann resistivity and Eliashberg equations (6 atoms, 432 k-points, 16-point q-mesh, 8,192-point fine k- and q-mesh): 94 min on 16 vCPUs (Intel Xeon).", "Together these used 25 vCPU-hours."]}}